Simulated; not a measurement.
{"formula": "RhAuSb4", "space_group": "P2_1/c", "property": "Mössbauer parameters", "of": {"nucleus": "197Au"}, "method": {"name": "r²SCAN", "program": "dft", "known_error": "Those of linear gold(I) were 11 to 38% too small, and those of square-planar gold(III) up to 1.9 mm/s off, most of all where the measured one is near zero."}, "notes": ["Spin–orbit coupling is left out, which can move the gradients at and beside Au and Sb. In our tests it moved some heavy elements' by next to nothing, and Bi's in Bi₂Se₃ by over half.", "The line was fitted to shifts from −1.47 to +2.45 mm/s, so one outside that range may be further off."], "values": {"sites": {"Au": {"isomer_shift_mm_per_s": null, "quadrupole_splitting_mm_per_s": -0.36, "Vzz_1e21_V_per_m2": -3.16, "asymmetry": 0.61, "Vzz_axis": "at 79° to its shortest bond (to Sb)"}}}, "structure": {"cell": {"a": 6.557, "b": 6.548, "c": 6.551, "beta": 90.19}, "sites": [["Rh", "2a", 0, 0, 0], ["Au", "2d", 0.5, 0, 0.5], ["Sb", "4e", 0.1111, 0.131, 0.632], ["Sb", "4e", 0.3633, 0.6188, 0.6167]], "relaxed_in": "r²SCAN", "starting_structure": "a calculated one from the Alexandria database"}, "ground_state": {"method": "r²SCAN", "program": "dft", "energy_above_hull_meV_per_atom": 27, "magnetic_order": "none"}, "notes_on_the_results": {"notes": ["The parameters are for atoms at rest. Velocities are for the γ ray of 77.3 keV. The splitting has the sign of eQVzz, for the ground level's tabulated quadrupole moment Q of +547 mb (Stone, IAEA, INDC(NDS)-0833, 2021).", "At Au the isomer shift comes out as +2.92 mm/s.", "At Au, a coarser mesh of k-points changes the quadrupole splitting by 0.02 mm/s.", "By Löwdin's projections in the DFT code, Au's d orbitals hold 9.51 electrons, and dxy + dx²−y² − (dxz + dyz)/2 − dz² is −0.04, with z along the axis of Vzz. These counts move charge from anions to cations, so they compare only between sites with like neighbours, and to about 0.03 electron. A positive imbalance makes Vzz more positive, but uneven p orbitals, which aren't counted, often outweigh it.", "The isomer shift is against a source in Pt, from the density at the nucleus by a straight line that is fitted to the measured shifts of 12 sites. It misses those by nearly a fifth of their range, so the shift isn't given as a value."]}, "run_times": {"this_property": ["r²SCAN single point with electric field gradients (12 atoms, 686 k-points): 30 s on 16 vCPUs (Intel Xeon).", "r²SCAN single point with electric field gradients on a coarser k-mesh as a check (12 atoms, 320 k-points): 92 s on 4 vCPUs (Intel Xeon).", "r²SCAN single point (12 atoms, 320 k-points): 19 s on 16 vCPUs (AMD EPYC).", "Together these used 19 vCPU-minutes."]}}